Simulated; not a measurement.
{"material": "amorphous Bi₅₀Pb₅₀ oxide", "nominal_atomic_percent": {"Bi": 22.22, "O": 55.56, "Pb": 22.22}, "how_its_cells_were_made": "The learned potential PET-MAD-S 1.6 cooled 6 melts of about 99 atoms (starting temperature 3900 to 4500 K) at 85 to 98 K/ps, with its pressure corrected to DFT's, to 45% of their starting temperature, and then to 300 K in a few ps. VASP, in r²SCAN+rVV10 without spin, then relaxed each glass's atoms and volume at 0 K. Springs kept the hot anions from pairing. So fast a quench leaves more disorder than a real glass has, and the composition may really crystallise or unmix.", "cell": "Number 4 of 6. One cell's values scatter about the glass's.", "atoms_in_the_cell": {"Bi": 22, "O": 55, "Pb": 22}, "structure": {"method": "A learned potential's quench, last relaxed in r²SCAN+rVV10 by our DFT code.", "cubic_cell_side_angstrom": 12.899, "positions_angstrom": {"Bi": [[5.48, 8.92, 9.13], [6.41, 7.19, 4.97], [12.24, 4.1, 6.65], [2.0, 10.7, 8.24], [2.93, 9.88, 11.64], [11.06, 1.61, 10.21], [7.83, 11.81, 7.87], [6.06, 10.4, 1.85], [4.83, 12.42, 9.87], [5.06, 2.07, 6.68], [6.39, 8.16, 12.36], [4.06, 2.79, 10.73], [9.67, 7.48, 10.92], [10.67, 2.94, 3.61], [7.89, 3.91, 5.91], [0.24, 4.9, 10.33], [3.07, 8.08, 6.18], [3.0, 4.86, 7.45], [1.38, 1.39, 8.66], [10.82, 0.49, 6.88], [6.33, 5.37, 8.85], [3.65, 12.35, 3.45]], "O": [[9.77, 6.6, 2.1], [4.53, 12.74, 1.6], [1.62, 3.13, 2.89], [7.39, 12.71, 9.71], [3.61, 10.25, 9.55], [12.14, 1.44, 3.45], [11.83, 3.79, 2.03], [1.26, 11.63, 0.13], [12.44, 0.24, 8.1], [1.77, 8.47, 7.85], [9.73, 1.15, 8.56], [3.55, 10.11, 6.53], [0.57, 5.66, 8.41], [5.01, 1.77, 9.15], [6.06, 3.26, 5.05], [7.22, 7.36, 9.31], [1.83, 8.31, 4.58], [10.63, 5.27, 7.06], [8.87, 3.9, 1.26], [2.53, 3.57, 9.1], [6.38, 9.85, 10.92], [4.87, 8.73, 4.24], [11.8, 3.24, 9.06], [6.44, 8.57, 6.59], [0.81, 7.04, 10.77], [11.8, 4.49, 4.55], [4.48, 6.41, 8.72], [3.71, 11.81, 11.71], [3.76, 1.51, 4.16], [5.21, 4.52, 10.82], [9.82, 3.0, 11.13], [7.07, 11.6, 0.41], [5.85, 11.17, 7.94], [11.0, 7.77, 12.55], [5.33, 1.19, 11.74], [7.07, 1.67, 7.19], [8.66, 4.97, 4.22], [8.6, 5.97, 11.87], [1.72, 0.08, 2.86], [8.57, 8.85, 12.2], [0.85, 0.94, 10.62], [2.76, 10.42, 2.48], [8.27, 7.93, 4.57], [0.28, 5.86, 0.75], [7.27, 8.7, 1.54], [1.09, 10.36, 10.27], [7.18, 5.76, 6.74], [4.97, 4.02, 7.53], [8.5, 10.07, 8.78], [4.88, 9.38, 0.49], [2.84, 3.65, 5.63], [10.98, 2.4, 6.1], [2.91, 12.81, 8.69], [4.41, 8.09, 10.97], [11.22, 5.8, 10.23]], "Pb": [[8.27, 11.01, 11.33], [1.44, 1.78, 4.69], [6.39, 0.82, 0.72], [3.16, 8.29, 2.79], [2.84, 0.43, 0.09], [5.55, 10.51, 5.7], [7.8, 5.53, 2.2], [12.78, 11.82, 11.32], [7.96, 3.83, 12.15], [3.45, 6.18, 10.75], [7.4, 1.99, 9.36], [4.06, 3.64, 3.74], [9.59, 8.77, 1.4], [0.31, 7.82, 12.82], [9.83, 4.57, 9.06], [10.15, 6.71, 4.46], [0.24, 1.96, 1.56], [12.79, 7.77, 8.82], [8.52, 8.13, 7.58], [0.61, 5.21, 2.93], [0.69, 11.06, 2.22], [10.86, 5.15, 0.39]]}}, "density": {"method": "The volume that VASP's r²SCAN+rVV10 gave after the learned potential's quench.", "known_error": "It was 4% from the measured density (root mean square) in 45 oxide glasses and dense films.", "caution": "Some of these results are doubtful; see the notes after them.", "g_per_cm3": 7.77, "notes_on_the_results": {"caution": ["In this cell, 12% of the volume lies over 2.2 Å from any atom, where another cell of this glass has 3%. Such holes can put the density, the conductivity and the dielectric constants far under a dense film's."]}}, "thermal_conductivity": {"method": "Calculated by the harmonic theory of Allen and Feldman, in r²SCAN+rVV10 without spin, by our plane-wave PAW DFT code. That relaxed the cell's atoms again at its volume, to 0.003 eV/Å, and found its force constants by perturbation theory, at 500 eV and Γ. They were interpolated to 4×4×4 wavevectors, with the long-ranged forces of the Born charges. A mode's diffusivity sums its couplings to the others by the heat flux, and we gave that sum's delta function a Gaussian's standard deviation of 0.62 meV, which is four spacings of the lower half of the modes. The modes have Bose–Einstein statistics, and the structure is frozen at every temperature. Anharmonicity, the long free paths of sound waves, any electrons' heat and a film's interfaces are left out.", "known_error": "It usually reads low, and it failed its check on films. For about 55 bulk oxide glasses at room temperature, it gave a median 0.8 of the measured value, and 0.65 to 1.1 for eight in ten. About a quarter of those were measured as diffusivities, which we multiplied by our own heat capacities. For 19 oxide and nitride films the median was 0.8 too, but that range was 0.5 to 1.6, and it predicted the changes between one laboratory's films no better than assuming none. In–Zn and In–Ga–Zn oxides read 0.45 to 0.75, and no oxide of Hf or Zr could be checked. Other temperatures are nearly unchecked, and the cold values can be much lower still, as Si₃N₄'s was at 100 K.", "cautions": ["Some of these results are doubtful; see the notes after them."], "at_300_k_w_per_m_k": 0.315, "along_x_y_and_z_at_300_k_w_per_m_k": [0.291, 0.341, 0.312], "by_temperature_w_per_m_k": {"100 K": 0.184, "150 K": 0.234, "200 K": 0.272, "250 K": 0.297, "300 K": 0.315, "400 K": 0.335, "500 K": 0.346, "600 K": 0.353}, "notes_on_the_results": {"cautions": ["In this cell, some interpolated modes away from Γ are imaginary, and are left out."]}}, "dielectric_response": {"method": "Perturbation theory in r²SCAN+rVV10 by our DFT code, on a shifted 2×2×2 mesh, with the ions' part from the harmonic modes at Γ. One soft mode can dominate that part in a cell.", "known_error": "These weren't themselves checked against measurements. In 356 oxide cells both constants were a median 2% above those of a method in VASP, whose static constant erred by about 25% against measured oxides. That one was 1.6 to 1.8 times too high for five of nine films with much La or Zr, and only 0.4 to 0.6 of the four highest measured constants, those of Nb₂O₅, SrTa₂O₆, LaLuO₃ and a bismuth borate.", "electronic_dielectric_constant": 4.81, "static_dielectric_constant": 23.0, "mean_born_charges_e": {"Bi": 3.55, "O": -2.48, "Pb": 2.66}}, "run_times": ["r²SCAN+rVV10 relaxation, perturbation theory with a field and Allen–Feldman sums in our DFT code (99 atoms): 2,635 s on 16 vCPUs (AMD EPYC)."]}